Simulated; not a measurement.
{"formula": "CaFeSn(PO4)3", "space_group": "R3c", "property": "Bader charges", "method": {"name": "r²SCAN+U (U = 2.5 eV on Fe), with Bader's analysis of the density", "program": "our DFT code", "known_error": "In our tests on over 100 crystals, our DFT code's and VASP's mean charges of an element differed by 0.01 e in the median, and by about 0.3 e at most, in perchlorates, where our DFT code's match a calculation with all the electrons."}, "notes": ["A Bader charge is not an oxidation state: in a salt it's usually smaller, and in an alloy it also counts how the atoms share the space.", "Our own script averages the atoms' charges, and gives any maximum of the density on a bond between two like atoms of a non-metal or metalloid to those atoms.", "The values leave out spin–orbit coupling.", "The remaining notes are on the crystal's structure and ground state.", "In our tests on oxides, the gap in r²SCAN with a U missed measured ones by 0.5 eV on average, and was about as often too wide as too narrow.", "r²SCAN+U can choose the wrong magnetic order, or give one to a crystal that really has none."], "structure": {"cell": {"a": 8.639, "c": 21.997}, "sites": [["Ca", "6a", 0, 0, -0.0001], ["Fe", "6a", 0, 0, 0.1445], ["Sn", "6a", 0, 0, 0.35], ["P", "18b", 0.0013, 0.2936, 0.246], ["O", "18b", 0.0072, 0.1973, 0.1894], ["O", "18b", 0.0172, 0.184, 0.9134], ["O", "18b", 0.1423, 0.4566, 0.9719], ["O", "18b", 0.1686, 0.4789, 0.2472]], "relaxed_in": "r²SCAN+U (U = 2.5 eV on Fe)", "starting_structure": "a calculated one from the Materials Project"}, "values": {"mean_charges_e": {"Ca": 1.7, "Fe": 2.09, "Sn": 2.77, "P": 3.91, "O": -1.52}, "mean_basin_volumes_Å3": {"Ca": 13.3, "Fe": 7.5, "Sn": 9.5, "P": 2.8, "O": 16.2}}, "ground_state": {"method": "r²SCAN+U", "program": "our DFT code", "energy_above_hull_meV_per_atom": 0, "magnetic_order": "antiferromagnetic"}, "run_times": {"this_property": ["Our DFT code, r²SCAN+U single point with Bader charges (36 atoms, 108 k-points, spin-polarised): 81 s on 16 vCPUs (AMD EPYC)."]}}